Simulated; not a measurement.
{"formula": "Fe2Co", "space_group": "Cmmm", "property": "relaxed structure and formation energy", "method": {"name": "r²SCAN", "program": "dft", "known_error": "On magnetic metals in our tests, it missed measured formation enthalpies by 0.08 eV per atom and volumes by 2% on average. Its competing phases and elements may have used one too. Put on one zero, their energies agreed within 0.13 meV per atom in nine of ten, but about one magnetic run in fifty ended in another state."}, "notes": ["A learned potential took the relaxation's first steps, and DFT finished it. No distortion of lower symmetry was looked for, except any that an order of spins or orbitals brings, so the crystal may be unstable against one.", "The hull is built from a list of measured and predicted phases of these elements, in the same method. Most of those were relaxed by a learned potential and then loosely by DFT, which in a few left the potential's cell as it was.", "In our tests the cohesive energies of 22 transition metals missed by 0.4 eV per atom on average, and a compound carries its elements' errors in proportion.", "The states at the Fermi level are averaged over about 0.1 eV.", "A label such as Fe1 counts that element's sites, in the structure's order.", "The formation energy is relative to ferromagnetic bcc Fe and ferromagnetic fcc Co (lower in r²SCAN than its usual form).", "r²SCAN puts the magnetic metals Cr, Fe and Co too low in energy beside many of their compounds, so one that has been made can seem unstable, most of all where that element is among its competing phases. In our tests, the formation energies of CoSb, Co₂P, Zr₂Co, HfCo₂, FeGe, FeSi and Cr₃Si lay about 0.1 to 0.2 eV per atom above measured ones, but those of Pt's alloys with Cr or Fe (CrPt₃, FePt, FePt₃ and Fe₃Pt) lay about as far below.", "r²SCAN can give a metal moments that are too large, or that the real one lacks, and can choose the wrong order."], "values": {"formation_energy_eV_per_atom": -0.126, "energy_above_hull_meV_per_atom": 39, "cohesive_energy_eV_per_atom": 4.81, "band_gap_eV": 0.0, "states_at_fermi_level_per_eV_per_atom": 0.36, "unenhanced_sommerfeld_coefficient_mJ_per_K2_per_mol_of_atoms": 0.85, "density_g_per_cm3": 8.25, "volume_Å3_per_atom": 11.45, "magnetic_order": "ferromagnetic", "kind_of_order_is_decided_in_this_method": true, "net_moment_μB_per_formula_unit": 7.3, "dimensions_of_bonding": 3, "is_polar": false, "nearest_neighbours_Å": {"Fe–Fe": 2.44, "Fe–Co": 2.45}, "neighbours": {"Fe1": "4 Co at 2.46 Å and 10 Fe (4 at 2.47, 2 at 2.82 and 4 at 2.84 Å)", "Fe2": "6 Co (4 at 2.46 and 2 at 2.84 Å) and 8 Fe (4 at 2.47 and 4 at 2.84 Å)", "Fe3": "8 Fe (6 at 2.44 to 2.47 and 2 at 2.82 to 2.89 Å) and 6 Co (2 at 2.45 and 4 at 2.84 Å)", "Co": "11 Fe (2 at 2.45, 4 at 2.46 and 5 at 2.84 Å) and 3 Co (2 at 2.46 and 1 at 2.85 Å)"}, "lowest_mixture_of_other_formulas": [{"formula": "Fe5Co3", "space_group": "Im-3m", "share_of_atoms": 0.533, "formation_energy_eV_per_atom": -0.182, "structure_is_from": "the Materials Project"}, {"formula": "Fe5Co2", "space_group": "R-3m", "share_of_atoms": 0.467, "formation_energy_eV_per_atom": -0.146, "structure_is_from": "Alexandria"}], "energy_above_that_mixture_meV_per_atom": 39}, "structure": {"cell": {"a": 4.015, "b": 8.528, "c": 4.013}, "sites": [["Fe", "2a", 0, 0, 0], ["Fe", "2c", 0.5, 0, 0.5], ["Fe", "4i", 0, 0.3308, 0], ["Co", "4j", 0, 0.167, 0.5]], "relaxed_in": "r²SCAN", "before_relaxation": {"source": "a calculated one from the Alexandria database", "space_group": "Cmmm", "cell": {"a": 4.025, "b": 8.585, "c": 4.006}, "sites": [["Fe", "2a", 0, 0, 0], ["Fe", "2c", 0.5, 0, 0.5], ["Fe", "4i", 0, 0.332, 0], ["Co", "4j", 0, 0.1658, 0.5]]}}, "notes_on_the_results": {"notes": ["Another structure of this formula, one from Alexandria in space group Cmmm too but with its atoms arranged differently, lies 37 meV per atom below the crystal. That structure has a formation energy of −0.163 eV per atom and 11.4 Å³ per atom, and is listed with 6 atoms in its primitive cell. On its own mesh of k-points, that structure's gap is zero in r²SCAN."]}, "run_times": {"relaxation_and_ground_state": ["The learned potential PET-OMat, first guess at the structure, which DFT may not use (6 atoms): 10 s on 4 vCPUs (Intel Xeon).", "r²SCAN single point, 17 runs: from 10 s (6 atoms, 128 k-points, spin-polarised) to 35 s (12 atoms, 300 k-points, spin-polarised, light settings) on 4 vCPUs (AMD EPYC), summing to 6.3 min.", "r²SCAN single point, 14 runs (spin-polarised): from 11 s (12 atoms, 384 k-points, light settings) to 60 s (24 atoms, 330 k-points) on 16 vCPUs (AMD EPYC), summing to 4.3 min.", "r²SCAN relaxation, 6 runs (spin-polarised): from 13 s (6 atoms, 640 k-points, 6 steps) to 76 s (24 atoms, 330 k-points, 7 steps) on 16 vCPUs (AMD EPYC), summing to 4.5 min.", "r²SCAN single point (6 atoms, 600 k-points, spin-polarised, light settings): 3.3 min on 4 vCPUs (AMD EPYC).", "r²SCAN single point, 3 runs (12 atoms, spin-polarised, light settings): from 2.1 min (300 k-points) to 5.0 min (384 k-points) on 16 vCPUs (AMD EPYC), summing to 9.8 min.", "r²SCAN single point, with its SCF unconverged, 2 runs (12 atoms, 300 k-points, spin-polarised, light settings): 6.2 to 6.3 min each on 4 vCPUs (AMD EPYC).", "r²SCAN relaxation, with its SCF unconverged (6 atoms, 640 k-points, spin-polarised, 6 steps): 2.8 min on 16 vCPUs (AMD EPYC).", "r²SCAN relaxation (6 atoms, 640 k-points, spin-polarised, 21 steps): 15 min on 16 vCPUs (AMD EPYC).", "r²SCAN single point with band energies (6 atoms, 1,152 k-points, bands at 478 k-points, spin-polarised): 20 s on 16 vCPUs (AMD EPYC).", "Together these used 11 vCPU-hours."]}}